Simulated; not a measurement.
{"formula": "Mn5Si3", "space_group": "I4/mcm", "property": "plasma frequency and Fermi velocity", "method": {"name": "r²SCAN", "program": "The DFT code and BoltzTraP2 26.3.1", "known_error": "In our tests on 28 metals, its plasma frequencies missed the measured ones by 13% in the median and were mostly too high, most of all in the magnets Fe and FeSn, at 1.7 and 2.6 times the measured."}, "notes": ["BoltzTraP2 interpolated the bands from 2277 irreducible k-points. The sums over the Fermi surface are at 300 K, without spin–orbit coupling. The plasma frequency is Drude's, unscreened. All electrons are taken to have one mean free path λ, which isn't calculated. Correlations that make electrons heavier are left out.", "These are the figures of the magnetic order that is given, and can change much with that order.", "The remaining notes are on the crystal's structure and ground state.", "r²SCAN can give a metal moments that are too large, or that the real one lacks, and can choose the wrong order.", "r²SCAN's large moments on Mn made several metals' volumes over 5% too large in our tests."], "caution": "The crystal's structure or ground state is in some doubt; see the notes after the results.", "structure": {"cell": {"a": 6.207, "c": 10.675}, "sites": [["Mn", "4c", 0, 0, 0], ["Mn", "16l", 0.1585, 0.6585, 0.1552], ["Si", "4a", 0, 0, 0.25], ["Si", "8h", 0.3633, 0.8633, 0]], "relaxed_in": "r²SCAN", "starting_structure": "a calculated one from the Open Quantum Materials Database"}, "values": {"plasma_frequency_eV": 2.18, "rms_fermi_velocity_1e5_m_per_s": 2.21, "resistivity_times_mean_free_path_1e-16_ohm_m2": 24.1, "lowest_plasma_frequency_eV": 2.17, "highest_plasma_frequency_eV": 2.2, "resistivity_times_mean_free_path_along_best_axis_1e-16_ohm_m2": 21.7, "resistivity_times_mean_free_path_along_worst_axis_1e-16_ohm_m2": 25.5}, "ground_state": {"method": "r²SCAN", "program": "dft", "energy_above_hull_meV_per_atom": 68, "magnetic_order": "antiferromagnetic"}, "notes_on_the_results": {"notes": ["The plasma frequency is 2.17 eV in the ab plane and 2.20 along c, with a root mean square of 2.18. On their own k-mesh, these sums have 0.48 states per eV and atom at the Fermi level.", "The resistivity times λ is 25.5 × 10⁻¹⁶ Ω m² in the ab plane and 21.7 along c, with a harmonic mean of 24.1.", "The remaining notes are on the crystal's structure and ground state.", "The crystal lies 68 meV per atom above another structure of this formula, a measured one (COD 9016260) in space group P6_3/mcm.", "Against the structure on which the magnetic orders were first compared, the lowest one's relaxation strains the crystal by up to 2.3%."]}, "run_times": {"this_property": ["r²SCAN single point with band energies, 28 runs (32 atoms, 216 k-points, spin-polarised): from 24 s (bands at 30 k-points) to 3.8 min (bands at 253 k-points) on 16 vCPUs, summing to 41 min.", "BoltzTraP2, band interpolation and Boltzmann transport, 6 runs (32 atoms, 22 bands): from 4 s (30 irreducible k-points) to 53 s (2,277 irreducible k-points) on 4 vCPUs (AMD EPYC), summing to 82 s.", "Together these used 11 vCPU-hours."]}}